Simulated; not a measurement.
{"material": "monolayer MoTe₂ on Sc(0001)", "family": "contacts to monolayer semiconductors", "design": {"channel": "MoTe2", "contact": "Sc", "face": null}, "system": "monolayer MoTe₂ on Sc(0001)", "channel": "MoTe₂", "contact": "Sc", "contact_structure": "hcp", "contact_face": "(0001)", "method": "One unstrained sheet on a slab of the contact, relaxed in r²SCAN+rVV10 by our DFT code, with 0.1 eV of Gaussian smearing, from a structure that the learned potential PET-MAD had chosen and relaxed. The free sheet's HSE06 band edges, with spin–orbit shifts from r²SCAN in VASP, are placed by the electrostatic potential at the sheet's innermost atoms. The values are the cells' weighted mean.", "check_against_measurements": {"summary": "Against published spectra of 18 monolayers on clean conductors (such as those of Bruix et al.), hole barriers were 0.20 eV off (root mean square, and 0.64 at worst), and the change from one channel to another 0.13 eV off, while three monolayer transistors' electron barriers (Xing et al. and Liu et al.) were 0.16 to 0.63 eV under the calculated ones. The change from one contact to another is much less sure: in those spectra it was 0.23 eV off, no better than predicting no change (0.20), and in devices, mostly of thicker flakes that were calculated as one sheet, it was 0.34 eV off against 0.42, a gain that rests on one laboratory's series, with only 5 of 14 large calculated changes measured at half their size or more. One more measured contact gave no result, as its relaxation didn't settle. A later comparison, with one spectrum each of MoSSe, WSSe, PtTe₂, phosphorene, arsenene and PbI₂ (such as that of Sakano et al.), was worse: their hole barriers were 0.38 eV off (0.73 for phosphorene), and a change of channel 0.41 eV, against 0.73 for predicting none. Beyond those, only the dichalcogenides of Mo and W, PtSe₂, InSe and GaSe were compared. The other properties, the metallic compounds and most of the other contacts weren't.", "properties": {"electron barrier": {"bar": "missed, with an error of 0.23 eV in a change of contact in spectra, against 0.20 for predicting no change, though it met the bar in devices and, over all the spectra, for a change of channel", "least_change_taken_as_resolved": "0.45 eV"}, "hole barrier": {"bar": "missed, with an error of 0.23 eV in a change of contact in spectra, against 0.20 for predicting no change, though it met the bar in devices and, over all the spectra, for a change of channel", "least_change_taken_as_resolved": "0.45 eV"}}, "failed": {"a barrier's change between two contacts, against spectra": "an error in a change of 0.23 eV, against a bar of 0.40 and 0.20 for predicting no change, though it beat that against devices"}}, "limits": "This is an ideal, clean and static contact to an undoped sheet, unlike a metal that is evaporated straight onto one. The free sheet's edges are moved rigidly, which leaves out the contact's screening of the gap and the mixing of their states. Barriers read from transistors can be far lower. Only Fe, Co and Ni have spin, and no charge density wave is looked for. The sheet can shift one thin slab's work function by up to about 0.3 eV.", "caution": "Some of these results are doubtful; see the notes after them.", "definitions": "The electron barrier is the sheet's conduction edge less the Fermi level, and the hole barrier the Fermi level less its valence edge. The spacing is between the two facing planes of atoms. The work of separation parts the two without letting either relax.", "free_sheet": {"lattice_A": [3.539, 3.539], "ionisation_energy_eV": 5.079, "electron_affinity_eV": 3.703}, "values": {"electron_barrier_eV": 0.564, "hole_barrier_eV": 0.812, "work_function_of_slab_underside_eV": 3.476, "vacuum_level_change_on_adding_sheet_eV": 0.744, "rigid_work_of_separation_J_per_m2": 1.546, "spacing_between_outer_planes_A": 2.574}, "cells": [{"contact_thickness": "4 planes", "contact_strains": [0.0243, 0.0243], "area_A2": 130.14, "weight": 0.5, "values": {"electron_barrier_eV": 0.559, "hole_barrier_eV": 0.817, "work_function_of_slab_underside_eV": 3.484, "vacuum_level_change_on_adding_sheet_eV": 0.732, "rigid_work_of_separation_J_per_m2": 1.537, "spacing_between_outer_planes_A": 2.574}, "largest_force_eV_per_A": 0.029, "structure_from_learned_potential": {"cell_A": [[-0.0, 12.259, 0.0], [-10.616, -6.129, 0.0], [0.0, 0.0, 27.838]], "symbols": ["Mo", "Te", "Te", "Mo", "Te", "Te", "Mo", "Te", "Te", "Mo", "Te", "Te", "Mo", "Te", "Te", "Mo", "Te", "Te", "Mo", "Te", "Te", "Mo", "Te", "Te", "Mo", "Te", "Te", "Mo", "Te", "Te", "Mo", "Te", "Te", "Mo", "Te", "Te", "Sc", "Sc", "Sc", "Sc", "Sc", "Sc", "Sc", "Sc", "Sc", "Sc", "Sc", "Sc", "Sc", "Sc", "Sc", "Sc", "Sc", "Sc", "Sc", "Sc", "Sc", "Sc", "Sc", "Sc", "Sc", "Sc", "Sc", "Sc", "Sc", "Sc", "Sc", "Sc", "Sc", "Sc", "Sc", "Sc", "Sc", "Sc", "Sc", "Sc", "Sc", "Sc", "Sc", "Sc", "Sc", "Sc", "Sc", "Sc", "Sc", "Sc", "Sc", "Sc"], "positions_A": [[-9.118, 6.68, 19.0], [-9.12, 8.96, 20.558], [-9.131, 8.895, 17.332], [-5.752, 7.012, 18.912], [-5.574, 8.931, 20.783], [-5.57, 8.944, 16.962], [-7.149, 10.053, 18.895], [-7.32, 11.981, 20.763], [-7.296, 11.997, 16.944], [-9.098, 12.743, 18.891], [-9.084, 14.986, 20.582], [-9.07, 15.039, 17.373], [-3.786, 9.689, 18.91], [-3.829, 11.948, 20.546], [-3.802, 11.941, 17.297], [-5.747, 13.122, 18.893], [-5.536, 15.039, 20.781], [-5.618, 15.11, 16.984], [-7.152, 16.19, 18.967], [-7.305, 18.133, 20.83], [-7.385, 18.167, 17.09], [-0.425, 9.995, 18.982], [-0.287, 11.963, 20.838], [-0.264, 11.934, 17.133], [-1.888, 13.087, 18.95], [-2.06, 15.052, 20.78], [-2.086, 14.962, 16.962], [-3.807, 15.859, 18.875], [-3.778, 18.111, 20.494], [-3.796, 18.149, 17.251], [-0.486, 16.149, 18.894], [-0.25, 18.079, 20.761], [-0.211, 18.027, 16.914], [-1.796, 19.206, 18.868], [-2.041, 21.107, 20.79], [-1.953, 21.154, 17.001], [0.03, 0.029, 14.358], [-0.704, 3.38, 14.548], [-3.22, 0.948, 14.568], [-5.72, -1.418, 14.526], [-8.13, -3.804, 14.543], [-1.719, 6.677, 14.604], [-4.033, 4.187, 14.674], [-6.559, 1.83, 14.457], [-8.998, -0.431, 14.49], [-2.488, 9.962, 14.426], [-4.915, 7.441, 14.537], [-7.34, 5.105, 14.393], [-9.864, 2.856, 14.531], [-1.906, -0.472, 12.03], [-2.722, 2.829, 12.03], [-5.172, 0.472, 12.03], [-7.622, -1.886, 12.03], [-10.072, -4.243, 12.03], [-3.539, 6.129, 12.03], [-5.989, 3.772, 12.03], [-8.439, 1.414, 12.03], [-0.272, 5.186, 12.03], [-4.355, 9.43, 12.03], [-6.805, 7.072, 12.03], [-9.255, 4.715, 12.03], [-1.089, 8.487, 12.03], [0.0, 0.0, 9.466], [-0.817, 3.3, 9.466], [-3.267, 0.943, 9.466], [-5.716, -1.414, 9.466], [-8.166, -3.772, 9.466], [-1.633, 6.601, 9.466], [-4.083, 4.243, 9.466], [-6.533, 1.886, 9.466], [-8.983, -0.472, 9.466], [-2.45, 9.901, 9.466], [-4.9, 7.544, 9.466], [-7.35, 5.186, 9.466], [-9.8, 2.829, 9.466], [-1.906, -0.472, 7.0], [-2.722, 2.829, 7.0], [-5.172, 0.472, 7.0], [-7.622, -1.886, 7.0], [-10.072, -4.243, 7.0], [-3.539, 6.129, 7.0], [-5.989, 3.772, 7.0], [-8.439, 1.414, 7.0], [-0.272, 5.186, 7.0], [-4.355, 9.43, 7.0], [-6.805, 7.072, 7.0], [-9.255, 4.715, 7.0], [-1.089, 8.487, 7.0]]}, "structure_after_dft": {"cell_A": [[-0.0, 12.259, 0.0], [-10.616, -6.129, 0.0], [0.0, 0.0, 27.838]], "symbols": ["Mo", "Te", "Te", "Mo", "Te", "Te", "Mo", "Te", "Te", "Mo", "Te", "Te", "Mo", "Te", "Te", "Mo", "Te", "Te", "Mo", "Te", "Te", "Mo", "Te", "Te", "Mo", "Te", "Te", "Mo", "Te", "Te", "Mo", "Te", "Te", "Mo", "Te", "Te", "Sc", "Sc", "Sc", "Sc", "Sc", "Sc", "Sc", "Sc", "Sc", "Sc", "Sc", "Sc", "Sc", "Sc", "Sc", "Sc", "Sc", "Sc", "Sc", "Sc", "Sc", "Sc", "Sc", "Sc", "Sc", "Sc", "Sc", "Sc", "Sc", "Sc", "Sc", "Sc", "Sc", "Sc", "Sc", "Sc", "Sc", "Sc", "Sc", "Sc", "Sc", "Sc", "Sc", "Sc", "Sc", "Sc", "Sc", "Sc", "Sc", "Sc", "Sc", "Sc"], "positions_A": [[-9.125, 6.722, 18.999], [-9.13, 8.94, 20.616], [-9.149, 8.876, 17.232], [-5.682, 6.911, 18.93], [-5.567, 8.922, 20.742], [-5.559, 8.933, 17.035], [-7.246, 10.02, 18.915], [-7.321, 11.964, 20.772], [-7.306, 11.963, 16.968], [-9.075, 12.811, 18.914], [-9.084, 14.986, 20.652], [-9.077, 15.029, 17.291], [-3.789, 9.838, 18.928], [-3.823, 11.975, 20.635], [-3.799, 11.956, 17.158], [-5.679, 13.029, 18.909], [-5.54, 15.043, 20.724], [-5.601, 15.081, 17.048], [-7.251, 16.176, 18.97], [-7.316, 18.131, 20.826], [-7.378, 18.16, 17.102], [-0.325, 10.006, 18.996], [-0.28, 11.972, 20.852], [-0.26, 11.929, 17.139], [-1.928, 13.0, 18.962], [-2.066, 15.043, 20.737], [-2.09, 14.96, 17.012], [-3.791, 15.998, 18.873], [-3.78, 18.12, 20.581], [-3.808, 18.156, 17.069], [-0.414, 16.122, 18.898], [-0.252, 18.079, 20.742], [-0.199, 18.051, 16.951], [-1.887, 19.117, 18.864], [-2.035, 21.105, 20.736], [-1.969, 21.163, 17.072], [0.059, 0.063, 14.346], [-0.664, 3.365, 14.612], [-3.177, 0.978, 14.54], [-5.717, -1.43, 14.508], [-8.126, -3.799, 14.505], [-1.739, 6.693, 14.673], [-4.065, 4.15, 14.684], [-6.526, 1.855, 14.457], [-9.022, -0.389, 14.481], [-2.506, 9.961, 14.456], [-4.929, 7.449, 14.556], [-7.33, 5.086, 14.387], [-9.897, 2.862, 14.498], [-1.906, -0.472, 12.019], [-2.722, 2.829, 12.019], [-5.172, 0.472, 12.019], [-7.622, -1.886, 12.019], [-10.072, -4.243, 12.019], [-3.539, 6.129, 12.019], [-5.989, 3.772, 12.019], [-8.439, 1.414, 12.019], [-0.272, 5.186, 12.019], [-4.355, 9.43, 12.019], [-6.805, 7.072, 12.019], [-9.255, 4.715, 12.019], [-1.089, 8.487, 12.019], [0.0, 0.0, 9.456], [-0.817, 3.3, 9.456], [-3.267, 0.943, 9.456], [-5.716, -1.414, 9.456], [-8.166, -3.772, 9.456], [-1.633, 6.601, 9.456], [-4.083, 4.243, 9.456], [-6.533, 1.886, 9.456], [-8.983, -0.472, 9.456], [-2.45, 9.901, 9.456], [-4.9, 7.544, 9.456], [-7.35, 5.186, 9.456], [-9.8, 2.829, 9.456], [-1.906, -0.472, 6.995], [-2.722, 2.829, 6.995], [-5.172, 0.472, 6.995], [-7.622, -1.886, 6.995], [-10.072, -4.243, 6.995], [-3.539, 6.129, 6.995], [-5.989, 3.772, 6.995], [-8.439, 1.414, 6.995], [-0.272, 5.186, 6.995], [-4.355, 9.43, 6.995], [-6.805, 7.072, 6.995], [-9.255, 4.715, 6.995], [-1.089, 8.487, 6.995]]}}, {"contact_thickness": "5 planes", "contact_strains": [0.0243, 0.0243], "area_A2": 130.14, "weight": 0.5, "values": {"electron_barrier_eV": 0.569, "hole_barrier_eV": 0.807, "work_function_of_slab_underside_eV": 3.468, "vacuum_level_change_on_adding_sheet_eV": 0.755, "rigid_work_of_separation_J_per_m2": 1.555, "spacing_between_outer_planes_A": 2.574}, "largest_force_eV_per_A": 0.03, "structure_from_learned_potential": {"cell_A": [[-0.0, 12.259, 0.0], [-10.616, -6.129, 0.0], [0.0, 0.0, 30.421]], "symbols": ["Mo", "Te", "Te", "Mo", "Te", "Te", "Mo", "Te", "Te", "Mo", "Te", "Te", "Mo", "Te", "Te", "Mo", "Te", "Te", "Mo", "Te", "Te", "Mo", "Te", "Te", "Mo", "Te", "Te", "Mo", "Te", "Te", "Mo", "Te", "Te", "Mo", "Te", "Te", "Sc", "Sc", "Sc", "Sc", "Sc", "Sc", "Sc", "Sc", "Sc", "Sc", "Sc", "Sc", "Sc", "Sc", "Sc", "Sc", "Sc", "Sc", "Sc", "Sc", "Sc", "Sc", "Sc", "Sc", "Sc", "Sc", "Sc", "Sc", "Sc", "Sc", "Sc", "Sc", "Sc", "Sc", "Sc", "Sc", "Sc", "Sc", "Sc", "Sc", "Sc", "Sc", "Sc", "Sc", "Sc", "Sc", "Sc", "Sc", "Sc", "Sc", "Sc", "Sc", "Sc", "Sc", "Sc", "Sc", "Sc", "Sc", "Sc", "Sc", "Sc", "Sc", "Sc", "Sc", "Sc"], "positions_A": [[-9.458, -2.743, 21.568], [-9.322, -0.774, 23.421], [-9.301, -0.809, 19.714], [-5.57, -2.677, 21.556], [-5.725, -0.733, 23.417], [-5.804, -0.703, 19.677], [-7.537, 0.07, 21.582], [-7.538, 2.35, 23.139], [-7.547, 2.284, 19.913], [-9.517, 3.413, 21.476], [-9.279, 5.339, 23.348], [-9.236, 5.293, 19.498], [-4.169, 0.402, 21.5], [-3.992, 2.322, 23.368], [-3.988, 2.33, 19.548], [-5.566, 3.444, 21.479], [-5.733, 5.372, 23.348], [-5.705, 5.39, 19.531], [-7.511, 6.134, 21.478], [-7.501, 8.377, 23.171], [-7.486, 8.43, 19.964], [-0.208, 0.337, 21.456], [-0.458, 2.239, 23.375], [-0.371, 2.282, 19.588], [-2.204, 3.079, 21.495], [-2.242, 5.339, 23.13], [-2.218, 5.331, 19.879], [-4.158, 6.515, 21.479], [-3.95, 8.432, 23.368], [-4.033, 8.508, 19.574], [-0.304, 6.479, 21.532], [-0.473, 8.443, 23.363], [-0.502, 8.358, 19.542], [-2.221, 9.253, 21.462], [-2.193, 11.503, 23.083], [-2.21, 11.542, 19.842], [-0.09, 0.077, 17.178], [-0.848, 3.365, 17.009], [-3.28, 0.843, 17.125], [-5.704, -1.498, 16.977], [-8.231, -3.745, 17.113], [-1.588, 6.603, 17.157], [-4.085, 4.242, 17.119], [-6.496, 1.858, 17.133], [-8.948, -0.44, 16.947], [-2.409, 9.839, 17.267], [-4.928, 7.483, 17.04], [-7.376, 5.23, 17.075], [-9.687, 2.91, 17.152], [-1.906, -0.472, 14.611], [-2.722, 2.829, 14.611], [-5.172, 0.472, 14.611], [-7.622, -1.886, 14.611], [-10.072, -4.243, 14.611], [-3.539, 6.129, 14.611], [-5.989, 3.772, 14.611], [-8.439, 1.414, 14.611], [-0.272, 5.186, 14.611], [-4.355, 9.43, 14.611], [-6.805, 7.072, 14.611], [-9.255, 4.715, 14.611], [-1.089, 8.487, 14.611], [0.0, 0.0, 12.027], [-0.817, 3.3, 12.027], [-3.267, 0.943, 12.027], [-5.716, -1.414, 12.027], [-8.166, -3.772, 12.027], [-1.633, 6.601, 12.027], [-4.083, 4.243, 12.027], [-6.533, 1.886, 12.027], [-8.983, -0.472, 12.027], [-2.45, 9.901, 12.027], [-4.9, 7.544, 12.027], [-7.35, 5.186, 12.027], [-9.8, 2.829, 12.027], [-1.906, -0.472, 9.468], [-2.722, 2.829, 9.468], [-5.172, 0.472, 9.468], [-7.622, -1.886, 9.468], [-10.072, -4.243, 9.468], [-3.539, 6.129, 9.468], [-5.989, 3.772, 9.468], [-8.439, 1.414, 9.468], [-0.272, 5.186, 9.468], [-4.355, 9.43, 9.468], [-6.805, 7.072, 9.468], [-9.255, 4.715, 9.468], [-1.089, 8.487, 9.468], [0.0, 0.0, 7.0], [-0.817, 3.3, 7.0], [-3.267, 0.943, 7.0], [-5.716, -1.414, 7.0], [-8.166, -3.772, 7.0], [-1.633, 6.601, 7.0], [-4.083, 4.243, 7.0], [-6.533, 1.886, 7.0], [-8.983, -0.472, 7.0], [-2.45, 9.901, 7.0], [-4.9, 7.544, 7.0], [-7.35, 5.186, 7.0], [-9.8, 2.829, 7.0]]}, "structure_after_dft": {"cell_A": [[-0.0, 12.259, 0.0], [-10.616, -6.129, 0.0], [0.0, 0.0, 30.421]], "symbols": ["Mo", "Te", "Te", "Mo", "Te", "Te", "Mo", "Te", "Te", "Mo", "Te", "Te", "Mo", "Te", "Te", "Mo", "Te", "Te", "Mo", "Te", "Te", "Mo", "Te", "Te", "Mo", "Te", "Te", "Mo", "Te", "Te", "Mo", "Te", "Te", "Mo", "Te", "Te", "Sc", "Sc", "Sc", "Sc", "Sc", "Sc", "Sc", "Sc", "Sc", "Sc", "Sc", "Sc", "Sc", "Sc", "Sc", "Sc", "Sc", "Sc", "Sc", "Sc", "Sc", "Sc", "Sc", "Sc", "Sc", "Sc", "Sc", "Sc", "Sc", "Sc", "Sc", "Sc", "Sc", "Sc", "Sc", "Sc", "Sc", "Sc", "Sc", "Sc", "Sc", "Sc", "Sc", "Sc", "Sc", "Sc", "Sc", "Sc", "Sc", "Sc", "Sc", "Sc", "Sc", "Sc", "Sc", "Sc", "Sc", "Sc", "Sc", "Sc", "Sc", "Sc", "Sc", "Sc", "Sc"], "positions_A": [[-9.341, -2.715, 21.575], [-9.284, -0.756, 23.436], [-9.265, -0.802, 19.707], [-5.63, -2.678, 21.547], [-5.705, -0.725, 23.405], [-5.767, -0.698, 19.677], [-7.517, 0.113, 21.575], [-7.516, 2.338, 23.187], [-7.535, 2.276, 19.811], [-9.417, 3.397, 21.474], [-9.255, 5.35, 23.321], [-9.205, 5.323, 19.53], [-4.072, 0.31, 21.506], [-3.956, 2.323, 23.318], [-3.946, 2.333, 19.614], [-5.632, 3.432, 21.492], [-5.708, 5.364, 23.359], [-5.692, 5.362, 19.536], [-7.457, 6.197, 21.492], [-7.473, 8.386, 23.223], [-7.468, 8.429, 19.885], [-0.272, 0.267, 21.444], [-0.422, 2.248, 23.322], [-0.357, 2.305, 19.646], [-2.17, 3.231, 21.506], [-2.213, 5.379, 23.203], [-2.19, 5.358, 19.745], [-4.083, 6.435, 21.486], [-3.928, 8.443, 23.305], [-3.992, 8.484, 19.621], [-0.304, 6.399, 21.538], [-0.456, 8.444, 23.31], [-0.477, 8.363, 19.591], [-2.186, 9.397, 21.447], [-2.167, 11.52, 23.154], [-2.193, 11.558, 19.65], [-0.112, 0.085, 17.241], [-0.874, 3.355, 17.029], [-3.3, 0.848, 17.136], [-5.698, -1.516, 16.965], [-8.262, -3.74, 17.081], [-1.546, 6.631, 17.124], [-4.083, 4.227, 17.087], [-6.498, 1.864, 17.088], [-8.924, -0.41, 16.92], [-2.433, 9.806, 17.265], [-4.892, 7.508, 17.031], [-7.396, 5.271, 17.058], [-9.653, 2.896, 17.195], [-1.906, -0.472, 14.604], [-2.722, 2.829, 14.604], [-5.172, 0.472, 14.604], [-7.622, -1.886, 14.604], [-10.072, -4.243, 14.604], [-3.539, 6.129, 14.604], [-5.989, 3.772, 14.604], [-8.439, 1.414, 14.604], [-0.272, 5.186, 14.604], [-4.355, 9.43, 14.604], [-6.805, 7.072, 14.604], [-9.255, 4.715, 14.604], [-1.089, 8.487, 14.604], [0.0, 0.0, 12.051], [-0.817, 3.3, 12.051], [-3.267, 0.943, 12.051], [-5.716, -1.414, 12.051], [-8.166, -3.772, 12.051], [-1.633, 6.601, 12.051], [-4.083, 4.243, 12.051], [-6.533, 1.886, 12.051], [-8.983, -0.472, 12.051], [-2.45, 9.901, 12.051], [-4.9, 7.544, 12.051], [-7.35, 5.186, 12.051], [-9.8, 2.829, 12.051], [-1.906, -0.472, 9.476], [-2.722, 2.829, 9.476], [-5.172, 0.472, 9.476], [-7.622, -1.886, 9.476], [-10.072, -4.243, 9.476], [-3.539, 6.129, 9.476], [-5.989, 3.772, 9.476], [-8.439, 1.414, 9.476], [-0.272, 5.186, 9.476], [-4.355, 9.43, 9.476], [-6.805, 7.072, 9.476], [-9.255, 4.715, 9.476], [-1.089, 8.487, 9.476], [0.0, 0.0, 7.027], [-0.817, 3.3, 7.027], [-3.267, 0.943, 7.027], [-5.716, -1.414, 7.027], [-8.166, -3.772, 7.027], [-1.633, 6.601, 7.027], [-4.083, 4.243, 7.027], [-6.533, 1.886, 7.027], [-8.983, -0.472, 7.027], [-2.45, 9.901, 7.027], [-4.9, 7.544, 7.027], [-7.35, 5.186, 7.027], [-9.8, 2.829, 7.027]]}}], "notes_on_the_results": {"notes": ["the sheet is chemically bound, by over 1 J/m², so mixed states may lie in its gap, and the barriers only say where the free sheet's edges would lie"]}, "run_times": ["starting structure from the learned potential PET-MAD, 2 runs (88 to 101 atoms): 83 to 88 s each on 16 vCPUs (AMD EPYC).", "r²SCAN+rVV10 relaxation in our DFT code (88 atoms): 1,606 s on 16 vCPUs (AMD EPYC).", "r²SCAN+rVV10 single point in our DFT code, 2 runs (88 to 101 atoms): 157 to 531 s each on 60 vCPUs (AMD EPYC).", "r²SCAN+rVV10 single points on the whole and its two parts in our DFT code (88 atoms): 472 s on 16 vCPUs (AMD EPYC).", "r²SCAN+rVV10 relaxation in our DFT code (101 atoms): 494 s on 60 vCPUs (AMD EPYC).", "r²SCAN+rVV10 single points on the whole and its two parts in our DFT code (101 atoms): 283 s on 60 vCPUs (AMD EPYC)."]}